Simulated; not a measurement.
{"formula": "InAl2P3", "space_group": "Cc", "property": "Raman spectrum", "method": {"name": "harmonic modes at Γ, from force constants, Born charges and Raman tensors by perturbation theory in r²SCAN, with Placzek's formula for a powder's areas at 532 nm and 300 K, off resonance", "program": "The DFT code, with our own scripts for the modes, their symmetries and their areas", "known_error": "In our tests on 40 insulators, half of 110 measured Raman lines were met within 1.4%, and nine in ten within 7%; the line of largest area was the one that is measured strongest in 8 of 10 crystals (whose spectra we took from memory), and no efficiency was set against a measured one."}, "notes": ["Strongest means of largest area. Widths aren't calculated, and a narrow line may stand taller.", "Stability away from Γ wasn't calculated.", "The remaining notes are on the crystal's structure and ground state.", "The gap in r²SCAN is typically 20 to 30% too narrow, by our tests."], "caution": "Some of these results are doubtful; see the notes after them.", "structure": {"cell": {"a": 6.87, "b": 11.917, "c": 6.865, "beta": 109.34}, "sites": [["In", "4a", 0, 0.0863, 0], ["Al", "4a", 0.0002, 0.4172, 1], ["Al", "4a", 0.0006, 0.2535, 0.5005], ["P", "4a", 0.1067, 0.4179, 0.3673], ["P", "4a", 0.1331, 0.2609, 0.869], ["P", "4a", 0.137, 0.093, 0.3906]], "relaxed_in": "r²SCAN", "starting_structure": "a calculated one from the Alexandria database"}, "values": {"lines_allowed_by_symmetry": 33, "strongest_line_cm-1": 308, "strongest_line_percent_of_area": 31, "strongest_line_efficiency_1e-9_per_cm_per_sr": 520, "total_efficiency_1e-9_per_cm_per_sr": 1700, "lines": [{"frequency_cm-1": 73, "symmetry": "A″", "area_percent_of_strongest": "<1", "kinetic_energy_and_motion": "In 74%, P 20%"}, {"frequency_cm-1": 109, "symmetry": "A′", "area_percent_of_strongest": 18, "kinetic_energy_and_motion": "In 39%, P 32%, Al 29%"}, {"frequency_cm-1": 127, "symmetry": "A′", "area_percent_of_strongest": 9, "kinetic_energy_and_motion": "Al 36%, P 35%, In 29%"}, {"frequency_cm-1": 259, "symmetry": "A′", "area_percent_of_strongest": 28, "kinetic_energy_and_motion": "P 47%, Al 37%, In 16%"}, {"frequency_cm-1": 308, "symmetry": "A′", "area_percent_of_strongest": 100, "kinetic_energy_and_motion": "P 95%"}, {"frequency_cm-1": 314, "symmetry": "A″", "area_percent_of_strongest": 11, "kinetic_energy_and_motion": "P 86%"}, {"frequency_cm-1": 325, "symmetry": "A′", "area_percent_of_strongest": 34, "kinetic_energy_and_motion": "P 85%"}, {"frequency_cm-1": 336, "symmetry": "A′", "area_percent_of_strongest": 29, "kinetic_energy_and_motion": "P 95%"}, {"frequency_cm-1": 390, "symmetry": "A′", "area_percent_of_strongest": 12, "kinetic_energy_and_motion": "Al 56%, P 43%; stretches Al–P"}, {"frequency_cm-1": 443, "symmetry": "A′", "area_percent_of_strongest": "<1", "kinetic_energy_and_motion": "P 53%, Al 47%; stretches Al–P"}], "other_lines_cm-1": [77, 95, 140, 149, 161, 182, 186, 260, 281, 282, 298, 331, 349, 379, 386, 399, 403, 412, 414, 423, 425, 427, 441], "optical_modes_by_where_symmetry_allows_them": {"Raman and infrared": "16A′ + 17A″"}, "mean_electronic_permittivity": 8.02}, "ground_state": {"method": "r²SCAN", "program": "dft", "energy_above_hull_meV_per_atom": 3, "magnetic_order": "none"}, "notes_on_the_results": {"notes": ["Of the 33 lines, 10 are described in full. What is described has about 75% of the area, and takes in the 8 strongest.", "With a least direct gap of only 2.15 eV in r²SCAN, the Raman strengths are rough, and in our test a gap of 1.2 eV gave ZnO the wrong strongest line. They grow fast as a gap narrows, so any error in the gap shows in them, and a laser of 2.33 eV that is near the real gap, or above it, gives other strengths, by resonance.", "Polar modes are given at their transverse frequencies, with only the Raman area that is scattered near those. Their longitudinal and oblique waves scatter at other frequencies, up to 478 cm⁻¹, and are left out of the lines, the total and the shares."]}, "run_times": {"this_property": ["r²SCAN DFPT Γ-point phonons, permittivity and Born charges with their ground state (12 atoms, 4×4×4 k-mesh, 6×6×6 k-mesh for the field's response in a reduced basis): 7.5 min on 16 vCPUs (Intel Xeon).", "r²SCAN DFPT Raman tensors and χ⁽²⁾ with their ground state (12 atoms, 4×4×4 k-mesh, 6×6×6 k-mesh for the field's response in a reduced basis): 20 min on 16 vCPUs (AMD EPYC).", "Together these used 7.5 vCPU-hours."]}}